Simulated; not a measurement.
{"formula": "Hf3ZrO8", "space_group": "P-1", "property": "a calculation that gave no result", "of": {"calculation": "a search for hops in a learned potential", "settings": {"ion": "O", "by": "interstitial"}}, "method": {"name": "a search for hops in a learned potential, for the crystal as relaxed in r²SCAN", "program": "UPET 0.3.1, and the DFT code"}, "notes": ["The remaining notes are on the crystal's structure and ground state.", "The gap in r²SCAN is typically 20 to 30% too narrow, by our tests."], "structure": {"cell": {"a": 5.124, "b": 5.304, "c": 10.385, "alpha": 89.94, "beta": 89.92, "gamma": 80.54}, "sites": [["Hf", "2i", 0.2232, 0.2082, 0.4791], ["Hf", "2i", 0.2236, 0.2084, 0.9794], ["Hf", "2i", 0.2244, 0.7089, 0.7712], ["Zr", "2i", 0.224, 0.7088, 0.2711], ["O", "2i", 0.0497, 0.9791, 0.1281], ["O", "2i", 0.0504, 0.4769, 0.1206], ["O", "2i", 0.0526, 0.9777, 0.6284], ["O", "2i", 0.0536, 0.4797, 0.6207], ["O", "2i", 0.4289, 0.3458, 0.8335], ["O", "2i", 0.4303, 0.342, 0.3333], ["O", "2i", 0.4306, 0.844, 0.4175], ["O", "2i", 0.4314, 0.8451, 0.9164]], "relaxed_in": "r²SCAN", "starting_structure": "an ordered model of a disordered alloy, made by putting other elements into a structure from the Materials Project or the Crystallography Open Database and relaxing it with the learned potential PET-OMat"}, "ground_state": {"method": "r²SCAN", "program": "dft", "energy_above_hull_meV_per_atom": 0, "magnetic_order": "none"}, "notes_on_the_results": {"notes": ["No barrier is given for interstitial O, since the search in the learned potential failed to reach the saddle of a hop that may decide the barrier, and a second search, in PET-OMat, gave no sound path either. So DFT had no sound path to calculate. The search ran in the learned potential PET-MAD, in a supercell of 96 atoms that repeats every 10.6 Å, with the crystal's lattice held. The interstitial and its saddles were then relaxed again in a cell of 288 atoms (14.6 Å), whose energies are given. The potential has no notion of charge. The interstitial can rest in several forms. Form A is at (0.37, 0.27, 0.78), with 1 Zr at 2.19 Å and 1 O at 1.48 Å. Form B, which is 0.01 eV higher, is at (0.37, 0.26, 0.28), with 2 Hf at 2.19 to 2.28 Å and 1 O at 1.48 Å. Form C, which is 0.01 eV higher, is at (0.62, 0.27, 0.54), with 1 Hf at 2.18 Å, 1 Zr at 2.22 Å and 1 O at 1.48 Å. Form D, which is 0.05 eV higher, is at (0.62, 0.25, 0.04), with 3 Hf at 2.17 to 2.50 Å and 1 O at 1.48 Å. Energies are counted from the interstitial's lowest form. The interstitial's lowest hops are one from form A to form C, in which 2 atoms move together, by 3.46 and 2.44 Å, with its saddle at 0.13 eV (0.97 in the smaller cell); one from form B to form C, in which 2 atoms move, but not in step, by 2.44 and 0.76 Å, at 0.33 eV (1.05 in the smaller cell); one from form A to form D, in which 2 atoms move, but not in step, by 2.34 and 0.76 Å, at 0.83 eV (1.22 in the smaller cell); one from form B to form C, in which 2 atoms move together, by 3.30 and 2.60 Å, at 0.95 eV in the smaller cell; one from form B to form D, in which 2 atoms move, but not in step, by 3.36 and 2.34 Å, at 0.99 eV in the smaller cell. A saddle that is given only for the smaller cell couldn't be followed into the larger. Of 80 candidate hops, 14 were followed to a saddle. As the potential relaxes them, without DFT, the hops that it followed to a saddle cross the crystal along b at 0.99 eV, which fails a check and may be far off. That figure doesn't count as a value. Halfway along, and roughly relaxed by the potential in the smaller cell, one hop whose saddle wasn't reached lies at 0.40 eV. The search broke down there, so that is no result. Its band had its highest image at 19.69 eV when given up, which is no result either. The search was then repeated with PET-OMat as the potential. As the potential relaxes them, without DFT, the hops that it followed to a saddle cross the crystal along b at 0.54 eV, which is at best an upper limit. That figure doesn't count as a value. Halfway along, and roughly relaxed by the potential in the smaller cell, 5 hops whose saddles weren't reached lie at 0.09 eV (though its saddle is probably over 0.43), 0.14 eV (though its saddle is probably over 0.43), 0.22 eV (though its saddle is probably over 0.43), 0.22 eV (though its saddle is probably over 0.40) and 0.41 eV. The search broke down there, so that is no result. One of their bands had its highest image at 6.21 eV when given up, which is no result either. Every barrier, place, length and energy here, but the perfect crystal's, comes from structures that the learned potential relaxed and DFT didn't. Fixed settings of the search for hops, unless a run says otherwise: BFGS relaxes the defect's forms to 0.015 eV/Å or for 150 steps, whichever comes first. Each hop is first relaxed halfway along, in up to 5 of the roomiest ways past the atoms in between. Only hops that may bear on a barrier, and a few more, get a band, by one of those ways. Another way gets one only if its middle lies below that band's top, so a lower way can be missed. A band starts with 5 to 9 images between its ends, and has springs of 1 eV/Å² and the improved tangent. FIRE moves it to 0.3 eV/Å or for 25 steps, and then, with its top image climbing and looser limits for the others, to 0.04 eV/Å or for 80 steps. A band that passes a resting place is split there. A top image that hasn't settled is then moved on its own, by BFGS. A hop is given up if its ends relax to other places, if over 0.12 eV/Å is left on its top image, or if an atom jumps over 2.2 Å between images. In a larger cell BFGS relaxes each form and saddle to 0.01 eV/Å or for 110 steps, with a saddle kept from moving along its band. Any band still running 120 minutes into the search is stopped, and so is any relaxation at 180 minutes. Within one search, any second potential only recalculates the energies, with no atom moved, and its figures aren't given here."]}, "run_times": {"this_calculation": ["The learned potential PET-MAD, relaxations and nudged elastic bands for an interstitial's hops, then single points of the smaller cell in PET-OMat (97 atoms, at least 14 paths, minima and saddles relaxed again with 289 atoms): 2.1 h on 16 vCPUs (AMD EPYC).", "The learned potential PET-OMat, relaxations and nudged elastic bands for an interstitial's hops, then single points of the smaller cell in PET-MAD (97 atoms, at least 15 paths, minima and saddles relaxed again with 289 atoms): 1.7 h on 16 vCPUs (AMD EPYC).", "Together these used 61 vCPU-hours."]}}